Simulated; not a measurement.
{"formula": "FeNbO4", "space_group": "I-4m2", "property": "orbital make-up of the electronic states", "method": {"name": "r²SCAN+U (U = 2.5 eV on Fe), with Löwdin's projections of the states", "program": "our DFT code", "known_error": "In our tests on eleven compounds of Cr to Ni, VASP's U, which acts on other orbitals than our DFT code's, gave the d states 1 to 9 points more of the valence edge, in one made the lowest empty state another band's, and moved the d states' centre up by up to 0.4 eV and the anion's p down by up to 0.6 in the five where those were compared, while another choice of orbitals often changes a share by 10 to 60% of itself."}, "notes": ["Our DFT code projects the states on free atoms' orbitals, made orthogonal by Löwdin's method, and our own script averages over energy, so counts and shares are approximate.", "A shell's centre is the mean energy of the middle 80% of its filled states, over all its element's atoms, and its marks are the means around their 10% and 90% points. Its count includes its share of the bonds, so a formally empty shell has one too.", "What a shell has below the lowest energy that is counted, as in the 2s bands of N, O and F, is left out, so its count can be short.", "Energies are from the valence-band top, and states are counted down to −12 eV. A shell may have gaps between its marks, so its centre is a mean and needn't be a level. Weight in a distant band can pull a mark far out, and the centre too.", "The U lowers the filled states of the shell that it acts on and raises the empty ones, so these figures depend on its size.", "The shares of the highest filled and the lowest empty state are means over any states that are degenerate with them. Those within 0.3 eV can differ, since a flatter band nearby can outweigh that state.", "The rest of the states lies in shells that aren't named, such as most elements' outer s, or in no orbital, as between the atoms. Most metals' empty p shells aren't projected on, so their neighbours' counts and shares take in part of that weight.", "The remaining notes are on the crystal's structure and ground state.", "In our tests on oxides, the gap in r²SCAN with a U missed measured ones by 0.5 eV on average, and was about as often too wide as too narrow.", "r²SCAN+U can choose the wrong magnetic order, or give one to a crystal that really has none."], "caution": "The crystal's structure or ground state is in some doubt; see the notes after the results.", "structure": {"cell": {"a": 3.867, "c": 9.918}, "sites": [["Fe", "2a", 0, 0, 0], ["Nb", "2c", 0, 0.5, 0.25], ["O", "4e", 0, 0, 0.2121], ["O", "4f", 0, 0.5, 0.0494]], "relaxed_in": "r²SCAN+U (U = 2.5 eV on Fe)", "starting_structure": "a calculated one from the Materials Project"}, "values": {"filled_shells": {"Fe 3d": {"electrons_per_atom": 5.6, "centre_eV": -5.43, "lower_mark_eV": -6.6, "upper_mark_eV": -1.5}, "Nb 4d": {"electrons_per_atom": 2.5, "centre_eV": -4.23, "lower_mark_eV": -6.1, "upper_mark_eV": -1.8}, "O 2p": {"electrons_per_atom": 5.0, "centre_eV": -2.69, "lower_mark_eV": -5.5, "upper_mark_eV": -0.8}}, "shares_within_0.3_eV_of_the_valence_band_top_percent": {"O 2p": 75, "Fe 3d": 20, "Nb 4d": 1, "the rest": 4}, "shares_within_0.3_eV_of_the_conduction_band_bottom_percent": {"Nb 4d": 94, "O 2p": 4, "Fe 3d": 2, "the rest": 1}, "shares_of_the_highest_filled_state_percent": {"O 2p": 79, "Fe 3d": 17, "Nb 4d": 1, "the rest": 3}, "shares_of_the_lowest_empty_state_percent": {"Nb 4d": 97, "Fe 3d": 3}}, "ground_state": {"method": "r²SCAN+U", "program": "our DFT code", "energy_above_hull_meV_per_atom": 43, "magnetic_order": "antiferromagnetic"}, "notes_on_the_results": {"notes": ["The remaining notes are on the crystal's structure and ground state.", "The crystal lies 43 meV per atom above another structure of this formula, a measured one (COD 2002235) in space group P2/c."]}, "run_times": {"this_property": ["Our DFT code, r²SCAN+U single point with density of states (12 atoms, 180 k-points, 1,440-point k-mesh for the density of states, spin-polarised): 26 s on 16 vCPUs (AMD EPYC)."]}}